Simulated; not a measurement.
{"formula": "CoPt12Zn3", "space_group": "P4/mmm", "property": "Bader charges", "method": {"name": "r²SCAN, with Bader's analysis of the density", "program": "our DFT code", "known_error": "In our tests on over 100 crystals, our DFT code's and VASP's mean charges of an element differed by 0.01 e in the median, and by about 0.3 e at most, in perchlorates, where our DFT code's match a calculation with all the electrons."}, "notes": ["A Bader charge is not an oxidation state: in a salt it's usually smaller, and in an alloy it also counts how the atoms share the space.", "Our own script averages the atoms' charges, and gives any maximum of the density on a bond between two like atoms of a non-metal or metalloid to those atoms.", "Electrons between the atoms, as in an electride, count as an atom's unless the density has a maximum there.", "The values leave out spin–orbit coupling.", "The remaining notes are on the crystal's structure and ground state.", "r²SCAN can give a metal moments that are too large, or that the real one lacks, and can choose the wrong order."], "structure": {"cell": {"a": 3.885, "c": 15.571}, "sites": [["Co", "1a", 0, 0, 0], ["Pt", "1c", 0.5, 0.5, 0], ["Pt", "1d", 0.5, 0.5, 0.5], ["Pt", "2h", 0.5, 0.5, 0.2486], ["Pt", "4i", 0, 0.5, 0.1229], ["Pt", "4i", 0, 0.5, 0.3744], ["Zn", "1b", 0, 0, 0.5], ["Zn", "2g", 0, 0, 0.2499]], "relaxed_in": "r²SCAN", "starting_structure": "a calculated one from the Alexandria database"}, "values": {"mean_charges_e": {"Co": 0.8, "Pt": -0.27, "Zn": 0.81}, "mean_basin_volumes_Å3": {"Co": 9.7, "Pt": 16.4, "Zn": 9.7}}, "ground_state": {"method": "r²SCAN", "program": "our DFT code", "energy_above_hull_meV_per_atom": 0, "magnetic_order": "antiferromagnetic"}, "run_times": {"this_property": ["Our DFT code, r²SCAN single point with Bader charges (32 atoms, 576 k-points, spin-polarised): 8.5 min on 16 vCPUs (Intel Xeon)."]}}